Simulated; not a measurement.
{"formula": "C16H16N2O2S2", "space_group": "C2/c", "property": "effective masses", "method": {"name": "r²SCAN+rVV10 without spin–orbit coupling or phonons, as the bare bands' conductivity masses, averaged over each edge's carriers at 300 K", "program": "The DFT code and BoltzTraP2 26.3.1"}, "notes": ["A carrier's mass is the harmonic mean over directions.", "The distance to the next band is the least at one k-point, among the states within 0.1 eV of the edge.", "Values are capped at 50 mₑ. A heavier mass is only rough, and the interpolation's noise can make it far too light.", "Coordinates of k are in the reciprocal axes of the conventional cell.", "The remaining notes are on the crystal's structure and ground state.", "In a crystal of molecules, the gap in r²SCAN+rVV10 was typically 35 to 45% narrower than by G₀W₀ in our tests."], "values": {"electron_mass_mₑ": 5.7, "electron_masses_by_direction_mₑ": {"along [10−1]": 2.9, "at 18° from [101]": 7.8, "along b": 22}, "electron_density_of_states_mass_mₑ": 7.3, "effective_density_of_conduction_states_at_300_K_per_cm3": 4.9e+20, "conduction_bottom_at": "near k = (0.5, 0, 0.17)", "distance_to_the_next_conduction_band_eV": 0.0, "hole_mass_mₑ": 12, "hole_masses_by_direction_mₑ": {"at 2° from [10−1]": 4.3, "at 17° from [101]": "over 50", "along b": "over 50"}, "hole_density_of_states_mass_mₑ": 16, "effective_density_of_valence_states_at_300_K_per_cm3": 1.6e+21, "valence_top_at": "near k = (0, 0.44, 0)", "distance_to_the_next_valence_band_eV": 0.0}, "structure": {"cell": {"a": 15.306, "b": 9.426, "c": 11.113, "beta": 107.65}, "sites": [["C", "8f", 0.0413, 0.1321, 0.1165], ["C", "8f", 0.1095, 0.2653, 0.9816], ["C", "8f", 0.1314, 0.4493, 0.2849], ["C", "8f", 0.1556, 0.4419, 0.7167], ["C", "8f", 0.1917, 0.4066, 0.4002], ["C", "8f", 0.1988, 0.0788, 0.1222], ["C", "8f", 0.2229, 0.0293, 0.5531], ["C", "8f", 0.2405, 0.3762, 0.7634], ["H", "8f", 0.0386, 0.2844, 0.9268], ["H", "8f", 0.066, 0.3961, 0.2482], ["H", "8f", 0.1087, 0.407, 0.6273], ["H", "8f", 0.1486, 0.2333, 0.9189], ["H", "8f", 0.1395, 0.3623, 0.031], ["H", "8f", 0.1745, 0.0622, 0.4644], ["H", "8f", 0.1714, 0.3223, 0.4524], ["H", "8f", 0.2399, 0.21, 0.2875], ["O", "8f", 0.0287, 0.202, 0.4128], ["N", "8f", 0.1129, 0.1506, 0.0714], ["S", "8f", 0.0602, 0.0155, 0.7299]], "relaxed_in": "r²SCAN+rVV10", "starting_structure": "a measured one from the Crystallography Open Database"}, "ground_state": {"method": "r²SCAN+rVV10", "program": "dft", "energy_above_hull_meV_per_atom": 189, "magnetic_order": "none"}, "notes_on_the_results": {"notes": ["Holes, whose edge lies at a point near k = (0, 0.44, 0): 4.29 mₑ at 2° from [10−1], 68 at 17° from [101] and 150 along b, with a harmonic mean of 11.8. Their density-of-states mass, with all bands and valleys, is 15.6 mₑ. At the edge's own wavevector, the next band lies 0.12 eV lower. Among the states within 0.1 eV of the edge, that vertical distance falls to zero.", "The remaining notes are on the crystal's structure and ground state.", "Its volume ends 8% smaller than in the measured structure from which it began. The calculation leaves out thermal and zero-point expansion."], "on_the_method": {"known_error": "We have no test on crystals of molecules or on bands as narrow as its electrons' and holes', whose masses depend strongly on the functional, and whose real carriers often hop as small polarons."}}, "run_times": {"this_property": ["r²SCAN+rVV10 single point with band energies, 6 runs (76 atoms, 18 k-points): from 14 s (bands at 23 k-points) to 3.0 min (bands at 320 k-points) on 16 vCPUs, summing to 9.1 min.", "BoltzTraP2, band interpolation and Boltzmann transport (76 atoms, 11 bands, 421 irreducible k-points): 5 s on 4 vCPUs (AMD EPYC).", "Together these used 2.4 vCPU-hours."]}}